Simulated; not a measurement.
{"formula": "BiCuOSe", "space_group": "P4/nmm", "property": "sound speeds, the Debye temperature, and rough estimates of the thermal conductivity", "method": {"name": "Christoffel's equation for sound, starting from the crystal as relaxed in vdW-DF-cx", "program": "VASP 6.6.1", "run_in": "vdW-DF-cx", "by_quantity": ["Debye temperature, longitudinal speed of sound, transverse speed of sound: vdW-DF-cx, from the elastic constants"], "in_general": "The elastic constants, from strained cells in the ground state's own method, give the speeds and the Debye temperature. Cahill's model gives the conductivity of a glass, and Slack's formula a rough one for the crystal, with no scattering calculated and the anharmonicity guessed from Poisson's ratio. In our test on 51 measured crystals, with r²SCAN's elastic constants, Slack's was typically off by a factor of 2.6, either way. The ground state's own program gives the stresses. Our own scripts fit the elastic constants to them, and apply the published formulas."}, "values": {"longitudinal_sound_speed_of_a_polycrystal_in_km/s": 3.87, "shear_sound_speed_of_a_polycrystal_in_km/s": 1.98, "Debye_mean_of_the_sound_speeds_in_km/s": 2.21, "highest_sound_speed_in_any_direction_in_km/s": 4.19, "lowest_sound_speed_in_any_direction_in_km/s": 1.77, "acoustic_impedance_of_a_polycrystal_in_MRayl": 34.6, "Debye_temperature_from_the_elastic_constants_in_K": 256, "least_lattice_thermal_conductivity_at_300_K_by_Cahill's_model_in_W/(m_K)": 0.62, "lattice_thermal_conductivity_at_300_K_by_Slack's_formula_in_W/(m_K)": 2.8}, "structure": {"origin_choice": 2, "cell": {"a": 3.912, "c": 8.909}, "sites": [["Bi", "2c", 0.25, 0.25, 0.358], ["Cu", "2a", 0.75, 0.25, 0], ["O", "2b", 0.75, 0.25, 0.5], ["Se", "2c", 0.25, 0.25, 0.8246]], "relaxed_in": "vdW-DF-cx", "starting_structure": "a calculated one from the Materials Project"}, "notes_on_the_results": {"notes": ["Sound, from the elastic constants by VASP's vdW-DF-cx: in a polycrystal 3.87 km/s lengthwise and 1.98 in shear, from a bulk modulus of 86.9 GPa, a shear modulus of 35.3 GPa and a density of 8.95 g/cm³. Its acoustic impedance is 34.6 MRayl.", "The three waves' speeds in km/s are 4.11, 2.26 and 1.95 along a; 3.33, 1.95 and 1.95 along c. Over all directions they range from 1.77 to 4.19.", "Debye temperature: 256 K, from a mean speed of 2.21 km/s, which is over the single crystal's directions and weights the slowest waves most.", "Cahill's model gives 0.62 W/(m K) at 300 K for the conductivity that its lattice would have as a glass, which is roughly the least that it could have.", "Slack's formula gives 2.8 W/(m K) at 300 K, for 8 atoms in the primitive cell and a Grüneisen parameter of 1.91, which is only guessed from Poisson's ratio, 0.32. No scattering of phonons was calculated."]}, "run_times": {"this_calculation": ["The learned potential PET-OMat, finite-difference Hessian to precondition DFT's relaxation, 5 runs (8 atoms): 7 to 10 s each on 4 vCPUs (Intel Xeon), summing to 41 s.", "VASP, vdW-DF-cx relaxation in a fixed cell for the elastic constants, 5 runs (8 atoms, 2,312 k-points): from 5.2 min (2 steps) to 46 min (3 steps) on 16 vCPUs (AMD EPYC), summing to 1.9 h.", "VASP, vdW-DF-cx single point for the elastic constants (8 atoms, 2,312 k-points): 3.2 min on 16 vCPUs (Intel Xeon).", "Together these used 31 vCPU-hours."]}}